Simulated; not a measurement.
{"formula": "BeAl2O4", "space_group": "Pnma", "property": "relaxed structure and ground state", "method": {"name": "BLYP", "program": "dft", "in_general": "The crystal is relaxed with density functional theory in a plane-wave PAW code, using BLYP, a GGA functional, with spin. DFT starts from a learned potential's guess (PET-MAD or PET-OMat) where that lies near the starting structure, and from the starting structure too where the guess goes far. A few collinear magnetic orders are tried wherever a moment survives, and the relaxation keeps the starting symmetry unless such an order lowers it. All this is at 0 K, for perfectly ordered crystals, without zero-point energy, spin–orbit coupling, a Hubbard U or long-range dispersion forces."}, "values": {"volume_Å3_per_atom": 8.52, "density_g_per_cm3": 3.54, "formation_energy_eV_per_atom": -3.135, "band_gap_eV": 6.16, "least_direct_gap_eV": 6.16, "magnetic_order": "none"}, "structure": {"cell": {"a": 9.563, "b": 5.562, "c": 4.483}, "sites": [["Be", "4c", 0.0926, 0.25, 0.434], ["Al", "4a", 0, 0, 0], ["Al", "4c", 0.2736, 0.25, 0.9945], ["O", "4c", 0.0906, 0.25, 0.7873], ["O", "4c", 0.4339, 0.25, 0.2411], ["O", "8d", 0.1624, 0.0166, 0.2589]], "relaxed_in": "BLYP", "starting_structure": "a measured one from the Crystallography Open Database", "before_relaxation": {"space_group": "Pnma", "cell": {"a": 9.396, "b": 5.471, "c": 4.424}, "sites": [["Be", "4c", 0.0929, 0.25, 0.4333], ["Al", "4a", 0, 0, 0], ["Al", "4c", 0.2731, 0.25, 0.9949], ["O", "4c", 0.0901, 0.25, 0.7874], ["O", "4c", 0.433, 0.25, 0.2422], ["O", "8d", 0.1631, 0.0154, 0.2568]]}}, "measured": ["Measured at 298 K: a = 9.396 Å, b = 5.471 Å and c = 4.424 Å (Hazen and Finger, Physics and Chemistry of Minerals, 1987; COD 9005861). The relaxed volume is 4.8% larger. In the measured cell, the relaxed fractional coordinates put every atom within 0.02 Å of its measured place."], "notes_on_the_results": {"notes": ["Relaxed BeAl₂O₄: space group Pnma, 28 atoms in the primitive cell, 8.52 Å³ per atom, 3.54 g/cm³", "Neighbours: Be has 4 O (1 at 1.58, 2 at 1.66 and 1 at 1.71 Å) [BeO₄ tetrahedron, angles 98 to 119°]. Al1 has 6 O (2 at 1.90, 2 at 1.92 and 2 at 1.94 Å) [AlO₆ octahedron, angles 82 to 98°]. Al2 has 6 O at 1.89 to 2.05 Å [AlO₆ octahedron, angles 78 to 101°]. O1 has 1 Be at 1.58 Å and 3 Al (2 at 1.90 and 1 at 1.98 Å). O2 has 1 Be at 1.71 Å and 3 Al (1 at 1.89 and 2 at 1.92 Å). O3 has 1 Be at 1.66 Å and 3 Al (1 at 1.92, 1 at 1.94 and 1 at 2.05 Å). The shortest Be–Al distance is 2.55 Å, Al–Al 2.78 Å and Be–Be 3.35 Å.", "Formation energy: −3.135 eV per atom, from hcp Be (space group P6_3/mmc), fcc Al (space group Fm-3m) and O₂ molecules.", "Magnetism: no moments survive from a start with parallel spins.", "Band gap (BLYP): 6.16 eV, direct, at Γ."]}, "run_times": {"this_calculation": ["BLYP single point, 2 runs (28 atoms): 8 s (168 k-points) and 14 s (48 k-points, spin-polarised) on 4 vCPUs (Intel Xeon).", "BLYP relaxation (28 atoms, 48 k-points, 7 steps): 36 s on 4 vCPUs (Intel Xeon).", "BLYP single point with band energies (28 atoms, 40 k-points, bands at 70 k-points): 13 s on 16 vCPUs (Intel Xeon).", "BLYP single point with band energies (28 atoms, 40 k-points, bands at 5 k-points): 5 s on 4 vCPUs (Intel Xeon).", "Together these used 7.7 vCPU-minutes."]}}